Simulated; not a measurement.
{"formula": "Ag5Cl5F2", "space_group": "C2/m", "property": "Bader charges", "method": {"name": "r²SCAN, with Bader's analysis of the density", "program": "our DFT code", "known_error": "In our tests on over 100 crystals, our DFT code's and VASP's mean charges of an element differed by 0.01 e in the median, and by about 0.3 e at most, in perchlorates, where our DFT code's match a calculation with all the electrons."}, "notes": ["Sites are numbered by element in the order of the structure's list, and are given only where an element's atoms differ by 0.05 e or more.", "A Bader charge is not an oxidation state: in a salt it's usually smaller, and in an alloy it also counts how the atoms share the space.", "Our own script averages the atoms' charges, and gives any maximum of the density on a bond between two like atoms of a non-metal or metalloid to those atoms.", "Electrons between the atoms, as in an electride, count as an atom's unless the density has a maximum there.", "The remaining notes are on the crystal's structure and ground state.", "Without a U, r²SCAN can turn an insulating oxide or halide with moments into a metal.", "r²SCAN can give a metal moments that are too large, or that the real one lacks, and can choose the wrong order."], "values": {"mean_charges_e": {"Ag": 0.79, "Cl": -0.49, "F": -0.75}, "charges_of_unlike_sites_e": {"Ag1": 0.9, "Ag2": 0.74, "Ag3": 0.78, "Cl1": -0.54, "Cl2": -0.53, "Cl3": -0.43}, "mean_basin_volumes_Å3": {"Ag": 18.4, "Cl": 25.6, "F": 14.1}}, "structure": {"cell": {"a": 12.761, "b": 3.653, "c": 10.675, "beta": 85.82}, "sites": [["Ag", "2a", 0, 0, 0], ["Ag", "4i", 0.118, 0, 0.6028], ["Ag", "4i", 0.3754, 0, 0.7462], ["Cl", "2d", 0, 0.5, 0.5], ["Cl", "4i", 0.2501, 0, 0.3388], ["Cl", "4i", 0.3665, 0, 1.0043], ["F", "4i", 0.0173, 0, 0.2348]], "relaxed_in": "r²SCAN", "starting_structure": "a calculated one from the Alexandria database"}, "ground_state": {"method": "r²SCAN", "program": "our DFT code", "energy_above_hull_meV_per_atom": 21, "magnetic_order": "antiferromagnetic"}, "run_times": {"this_property": ["Our DFT code, r²SCAN single point with Bader charges, 2 runs (24 atoms, 200 k-points, spin-polarised): 2.1 to 4.0 min each on 16 vCPUs."]}}